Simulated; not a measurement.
{"material": "Ho on AlGaSb₂(110)", "family": "semiconductors under one contact", "design": {"semiconductor": "AlGaSb2", "face": "(110)", "contact": "Ho"}, "name": "Ho on AlGaSb₂(110)", "semiconductor": "AlGaSb2", "semiconductor_face": "(110)", "contact": "Ho", "contact_structure": "hcp", "contact_space_group": "P6_3/mmc", "spin": "none, so any magnetic order is left out", "terminating_element": null, "segregated_element": null, "method": "Periodic cells of alternating semiconductor and contact, each with two interfaces and its own orientation of the contact, which takes the strain. The learned potential PET-MAD chose each cell's endings and arrangement. Our DFT code then relaxed all but the semiconductor's middle in r²SCAN (PAW, 480 eV). A barrier joins r²SCAN's Fermi level to the bulk's HSE06 band edges through the electrostatic potential in that middle, with spin–orbit coupling in the valence edge. It and the interface energy are means of the cell's two interfaces. The interface energy is against the bulk semiconductor and the strained contact, whose strain energy is r²SCAN's, at the chemical potentials given, which are in the middle of any range that is left free, and against the pure element for any added atoms. What any stress in that crystal adds to their difference is taken out. The comparison with measurements doesn't test that strain energy. The interface energy with no reservoir has each cell at the potentials that favour it least, of those that the two crystals allow with the difference between the two mixed elements held as given. A relaxation has settled once its forces are under 0.12 eV/Å and the next step promises under 0.03 eV, or once they are under 0.35 eV/Å and two steps have gained under 0.03 eV.", "check_against_measurements": {"summary": "The calculated electron barriers were compared with 84 published values, for cleanly laid metals and a few silicides on 16 semiconductors, and their difference between two semiconductors under one contact was 0.42 eV off (root mean square), or 0.38 eV without two partly finished cases. Diamond, SiC, GaN and ZnO were then set aside, as their barriers had been 0.6 to 1.2 eV off in separate checks of changing the contact, and on the other eleven it was 0.30 eV off, against 0.58 eV for predicting none, with barriers that were 0.16 eV too low on average, and nearly 0.4 eV on ZnS, ZnTe and CdTe. The difference between two contacts on one III–V crystal was worse than predicting none, and so was that between two nitrides or other such compounds on Si or Ge. On Ge, counting a later comparison, six of the seven contacts that were calculated under 0.35 eV measure 0.49 to 0.60. The ordered alloys, InAs, GaSb, AlSb, AlP, BP, BAs, BeTe, CdSe, the polar faces of CdS, compound contacts on any of these but Si and Ge, hole barriers, interface energies and the effect of changing the face are unchecked.", "properties": {"electron barrier": {"bar": "missed, with an error in a change of 0.42 eV, against a bar of 0.40 and 1.50 for predicting no change, once two partly finished cases are counted", "least_change_taken_as_resolved": "0.45 eV"}}, "failed": {"a barrier's change between two contacts on one III–V crystal": "an error in a change of 0.22 eV, against a bar of 0.40 and 0.17 for predicting no change", "a barrier's change between two nitrides or other such compounds on Si or Ge": "an error in a change of 0.36 eV, against a bar of 0.40 and 0.26 for predicting no change"}}, "notes": ["the 4f electrons of Ho are held in the core, as for a trivalent atom", "every interface is clean and at 0 K; the search lets the outer 3 to 4 Å of each crystal mix, which for a reactive metal can take up most or all of the contact, as that may be only 11 Å thick", "the search is short and can miss the lowest arrangement, and the barriers have no image lowering or band bending", "the k-mesh is shifted to leave out the zone's centre, so states at a band's very edge aren't sampled; a negative barrier means that the Fermi level lies in the band, and its size is rough", "VASP supplied the band edges' small steps from the k-mesh to the true extrema, and the spin–orbit shift", "the learned potential was given Y in place of Ho", "the two mixed elements' chemical potentials differ as the energies of formation of AlSb and GaSb do, or as nearly as the contact allows", "AlGaSb₂ is an ordered crystal, which stands for the alloy with equal parts", "a parent compound's calculated gap is 0.2 to 0.4 eV too narrow, so this crystal's is probably narrower than the real alloy's"], "caution": "Some of these results are doubtful; see the notes after them.", "electron_barrier_eV": 0.25, "hole_barrier_eV": 0.59, "hse06_band_gap_eV": 0.85, "interface_energy_J_per_m2": -2.1, "interface_energy_with_no_reservoir_J_per_m2": -2.07, "values_are": "means over the cells", "cells_without_a_result": 0, "barrier_standard_error_eV": 0.08, "barrier_standard_error_is": "from these cells' scatter", "chemical_potentials_against_the_elements_eV": {"Al": -0.3, "Ga": -0.23, "Sb": -0.23, "Ho": 0.0}, "cells": [{"contact_face": "(10-11)", "contact_strains_percent": [-3.4, -3.5], "area_angstrom2": 107.2, "formula": "Al24Ga28Ho38Sb55", "electron_barrier_eV": 0.21, "hole_barrier_eV": 0.64, "interface_energy_J_per_m2": -2.28, "depth_of_the_deepest_atom_whose_bonding_differs_from_the_bulks_angstrom": 4.3, "k_mesh": [4, 4, 1], "largest_force_eV_per_angstrom": 0.068, "relaxation_settled": true, "thickest_mixed_layer_angstrom": 8.0, "contact_atoms": 38, "contact_atoms_over_3.6_angstrom_from_the_semiconductors": 0, "structure_from_the_learned_potential": {"lattice_angstrom": [[8.716, 6.152, 0.0], [-8.716, 6.152, 0.0], [0.562, 2.852, 38.445]], "species": ["Sb", "Ho", "Ho", "Ho", "Sb", "Ho", "Ga", "Ho", "Ho", "Ho", "Al", "Sb", "Ho", "Sb", "Sb", "Ho", "Ga", "Ho", "Ho", "Sb", "Ga", "Sb", "Ga", "Ho", "Al", "Ho", "Al", "Sb", "Al", "Sb", "Sb", "Ho", "Sb", "Sb", "Sb", "Ga", "Sb", "Ga", "Ga", "Ga", "Sb", "Al", "Sb", "Al", "Sb", "Al", "Sb", "Al", "Ga", "Sb", "Ga", "Sb", "Ga", "Sb", "Ga", "Sb", "Sb", "Al", "Sb", "Al", "Sb", "Al", "Sb", "Al", "Ga", "Sb", "Ga", "Sb", "Ga", "Sb", "Ga", "Sb", "Sb", "Al", "Sb", "Al", "Sb", "Al", "Sb", "Al", "Ga", "Sb", "Ga", "Sb", "Ga", "Sb", "Ga", "Sb", "Sb", "Sb", "Sb", "Al", "Al", "Al", "Al", "Sb", "Ga", "Ga", "Ga", "Sb", "Sb", "Sb", "Sb", "Ga", "Sb", "Sb", "Al", "Sb", "Al", "Ho", "Ho", "Ho", "Al", "Ho", "Sb", "Ho", "Sb", "Sb", "Ho", "Sb", "Sb", "Ho", "Al", "Ho", "Ho", "Ho", "Ho", "Ga", "Ga", "Ho", "Ho", "Ho", "Ga", "Ga", "Sb", "Ho", "Ho", "Ho", "Ho", "Ho", "Ho", "Ho", "Ho", "Ho", "Ho"], "cartesian_positions_angstrom": [[5.116, 4.979, -16.66], [-2.22, 5.086, -16.007], [1.351, 4.561, -15.793], [-5.548, 5.258, -15.544], [4.596, 8.725, -15.208], [-0.783, 10.647, -15.313], [-1.171, 7.826, -15.298], [-4.48, 8.93, -14.585], [0.998, 1.27, -14.244], [1.735, 7.803, -14.187], [-0.594, 6.056, -13.477], [-1.045, 3.345, -13.81], [5.202, 6.067, -13.537], [-3.454, 6.431, -13.294], [1.541, 10.626, -13.079], [-4.11, 3.584, -12.356], [7.868, 5.903, -12.242], [-1.369, 9.081, -12.354], [1.793, 4.343, -12.339], [3.205, 7.02, -11.294], [-0.197, 2.14, -11.495], [4.408, 3.121, -11.201], [0.306, 6.994, -11.248], [-6.501, 6.581, -10.802], [-2.491, 1.636, -10.537], [-2.572, 6.476, -10.316], [5.652, 5.256, -10.079], [-0.245, 10.873, -9.757], [1.775, 9.02, -9.954], [-0.144, 4.672, -9.841], [-4.587, 4.402, -9.472], [2.707, 4.615, -8.728], [-2.038, 1.8, -7.778], [2.203, 1.633, -7.751], [-2.162, 7.874, -7.719], [4.787, 6.196, -7.702], [2.238, 7.671, -7.646], [-0.023, 0.118, -7.538], [-4.327, 6.265, -7.498], [-0.04, 6.23, -7.564], [-4.358, 4.62, -5.448], [2.179, 9.228, -5.448], [0.0, 10.772, -5.448], [-2.179, 9.228, -5.448], [0.0, 4.62, -5.448], [-2.179, 3.076, -5.448], [4.358, 4.62, -5.448], [2.179, 3.076, -5.448], [-4.358, 6.152, -3.269], [2.179, 7.684, -3.269], [8.716, 6.152, -3.269], [-2.179, 7.684, -3.269], [0.0, 6.152, -3.269], [6.537, 7.684, -3.269], [4.358, 6.152, -3.269], [-6.537, 7.684, -3.269], [-4.358, 4.62, -1.09], [2.179, 9.228, -1.09], [0.0, 10.772, -1.09], [-2.179, 9.228, -1.09], [0.0, 4.62, -1.09], [-2.179, 3.076, -1.09], [4.358, 4.62, -1.09], [2.179, 3.076, -1.09], [-4.358, 6.152, 1.09], [2.179, 7.684, 1.09], [8.716, 6.152, 1.09], [-2.179, 7.684, 1.09], [0.0, 6.152, 1.09], [6.537, 7.684, 1.09], [4.358, 6.152, 1.09], [-6.537, 7.684, 1.09], [-4.358, 4.62, 3.269], [2.179, 9.228, 3.269], [0.0, 10.772, 3.269], [-2.179, 9.228, 3.269], [0.0, 4.62, 3.269], [-2.179, 3.076, 3.269], [4.358, 4.62, 3.269], [2.179, 3.076, 3.269], [-4.358, 6.152, 5.448], [2.179, 7.684, 5.448], [8.716, 6.152, 5.448], [-2.179, 7.684, 5.448], [0.0, 6.152, 5.448], [6.537, 7.684, 5.448], [4.358, 6.152, 5.448], [-6.537, 7.684, 5.448], [0.055, 10.72, 7.568], [4.362, 4.563, 7.571], [-4.372, 4.586, 7.614], [-2.162, 9.237, 7.606], [2.119, 3.1, 7.628], [2.199, 9.138, 7.65], [-2.133, 3.08, 7.652], [-0.024, 4.674, 7.678], [0.039, 0.042, 9.61], [-4.436, 6.247, 9.669], [4.5, 6.198, 9.617], [-2.205, 7.702, 9.808], [2.175, 7.536, 9.817], [-2.06, 1.625, 9.932], [2.105, 1.756, 10.003], [-0.347, 5.828, 10.145], [0.272, 10.723, 11.746], [-3.946, 4.774, 11.809], [2.526, 9.314, 11.774], [4.806, 4.801, 11.895], [-1.896, 9.246, 11.993], [1.772, 4.992, 11.843], [0.14, 1.373, 12.667], [-4.778, 7.97, 12.584], [-1.113, 4.246, 12.771], [5.25, 7.916, 12.7], [2.318, 7.476, 13.84], [0.563, 9.94, 14.68], [-2.354, 8.392, 14.653], [1.716, 3.366, 14.427], [-3.46, 5.367, 14.742], [-6.304, 6.231, 14.727], [6.896, 6.371, 15.05], [4.173, 5.03, 14.944], [-1.826, 3.031, 15.111], [0.052, 5.896, 15.481], [-5.024, 8.526, 16.866], [4.15, 8.209, 16.287], [0.421, 1.508, 16.549], [1.291, 8.715, 17.44], [2.285, 5.791, 17.423], [-1.527, 9.887, 17.472], [-5.956, 5.113, 17.617], [-2.544, 4.272, 17.929], [-2.425, 6.959, 17.136], [4.618, 5.092, 18.142], [0.282, 3.612, 18.772], [1.586, 1.038, 20.037], [-1.896, 1.06, 18.86], [-3.626, 7.445, 19.703], [-0.077, 6.773, 19.204], [3.445, 7.543, 19.514], [2.635, 4.366, 20.608], [-1.007, 4.282, 21.638], [6.038, 4.726, 20.792], [-8.123, 3.806, 20.456], [-4.774, 4.277, 20.849]]}, "structure_relaxed_in_r2scan": {"lattice_angstrom": [[8.716, 6.152, 0.0], [-8.716, 6.152, 0.0], [0.521, 3.225, 38.121]], "species": ["Sb", "Ho", "Ho", "Ho", "Sb", "Ho", "Ga", "Ho", "Ho", "Ho", "Al", "Sb", "Ho", "Sb", "Sb", "Ho", "Ga", "Ho", "Ho", "Sb", "Ga", "Sb", "Ga", "Ho", "Al", "Ho", "Al", "Sb", "Al", "Sb", "Sb", "Ho", "Sb", "Sb", "Sb", "Ga", "Sb", "Ga", "Ga", "Ga", "Sb", "Al", "Sb", "Al", "Sb", "Al", "Sb", "Al", "Ga", "Sb", "Ga", "Sb", "Ga", "Sb", "Ga", "Sb", "Sb", "Al", "Sb", "Al", "Sb", "Al", "Sb", "Al", "Ga", "Sb", "Ga", "Sb", "Ga", "Sb", "Ga", "Sb", "Sb", "Al", "Sb", "Al", "Sb", "Al", "Sb", "Al", "Ga", "Sb", "Ga", "Sb", "Ga", "Sb", "Ga", "Sb", "Sb", "Sb", "Sb", "Al", "Al", "Al", "Al", "Sb", "Ga", "Ga", "Ga", "Sb", "Sb", "Sb", "Sb", "Ga", "Sb", "Sb", "Al", "Sb", "Al", "Ho", "Ho", "Ho", "Al", "Ho", "Sb", "Ho", "Sb", "Sb", "Ho", "Sb", "Sb", "Ho", "Al", "Ho", "Ho", "Ho", "Ho", "Ga", "Ga", "Ho", "Ho", "Ho", "Ga", "Ga", "Sb", "Ho", "Ho", "Ho", "Ho", "Ho", "Ho", "Ho", "Ho", "Ho", "Ho"], "cartesian_positions_angstrom": [[5.148, 4.808, -16.75], [-2.15, 5.067, -15.909], [1.096, 4.45, -15.712], [-5.509, 5.414, -15.387], [4.426, 8.825, -15.368], [-0.734, 10.632, -15.505], [-0.733, 7.725, -15.516], [-4.734, 9.048, -14.505], [0.855, 1.231, -14.104], [1.797, 7.688, -14.003], [-0.642, 6.087, -13.447], [-1.192, 3.296, -13.648], [5.381, 6.094, -13.733], [-3.457, 6.518, -13.406], [1.478, 10.547, -13.104], [-4.111, 3.625, -12.399], [7.81, 5.847, -12.036], [-1.488, 9.071, -12.612], [1.718, 4.37, -12.299], [3.458, 7.027, -11.356], [-0.252, 2.14, -11.352], [4.296, 3.072, -11.15], [0.274, 7.12, -11.294], [-6.658, 6.533, -10.845], [-2.59, 1.637, -10.486], [-2.605, 6.605, -10.401], [5.737, 5.153, -10.135], [-0.223, 10.738, -9.655], [1.844, 8.952, -10.062], [-0.164, 4.841, -9.834], [-4.587, 4.526, -9.583], [2.675, 4.549, -8.766], [-2.09, 1.754, -7.744], [2.208, 1.629, -7.734], [-2.143, 7.853, -7.713], [4.749, 6.125, -7.727], [2.284, 7.672, -7.665], [-0.018, 0.114, -7.566], [-4.319, 6.251, -7.508], [0.003, 6.272, -7.526], [-4.358, 4.62, -5.448], [2.179, 9.228, -5.448], [0.0, 10.772, -5.448], [-2.179, 9.228, -5.448], [0.0, 4.62, -5.448], [-2.179, 3.076, -5.448], [4.358, 4.62, -5.448], [2.179, 3.076, -5.448], [-4.358, 6.152, -3.269], [2.179, 7.684, -3.269], [8.716, 6.152, -3.269], [-2.179, 7.684, -3.269], [0.0, 6.152, -3.269], [6.537, 7.684, -3.269], [4.358, 6.152, -3.269], [-6.537, 7.684, -3.269], [-4.358, 4.62, -1.09], [2.179, 9.228, -1.09], [0.0, 10.772, -1.09], [-2.179, 9.228, -1.09], [0.0, 4.62, -1.09], [-2.179, 3.076, -1.09], [4.358, 4.62, -1.09], [2.179, 3.076, -1.09], [-4.358, 6.152, 1.09], [2.179, 7.684, 1.09], [8.716, 6.152, 1.09], [-2.179, 7.684, 1.09], [0.0, 6.152, 1.09], [6.537, 7.684, 1.09], [4.358, 6.152, 1.09], [-6.537, 7.684, 1.09], [-4.358, 4.62, 3.269], [2.179, 9.228, 3.269], [0.0, 10.772, 3.269], [-2.179, 9.228, 3.269], [0.0, 4.62, 3.269], [-2.179, 3.076, 3.269], [4.358, 4.62, 3.269], [2.179, 3.076, 3.269], [-4.358, 6.152, 5.448], [2.179, 7.684, 5.448], [8.716, 6.152, 5.448], [-2.179, 7.684, 5.448], [0.0, 6.152, 5.448], [6.537, 7.684, 5.448], [4.358, 6.152, 5.448], [-6.537, 7.684, 5.448], [0.044, 10.744, 7.575], [4.361, 4.572, 7.568], [-4.368, 4.606, 7.618], [-2.165, 9.234, 7.621], [2.131, 3.093, 7.651], [2.196, 9.16, 7.646], [-2.131, 3.081, 7.669], [-0.017, 4.679, 7.654], [0.042, 0.068, 9.629], [-4.42, 6.237, 9.706], [4.518, 6.211, 9.618], [-2.196, 7.707, 9.816], [2.197, 7.543, 9.774], [-2.071, 1.632, 9.95], [2.123, 1.753, 10.018], [-0.325, 5.812, 10.124], [0.285, 10.73, 11.733], [-3.926, 4.762, 11.858], [2.537, 9.296, 11.742], [4.756, 4.856, 11.908], [-1.932, 9.312, 11.956], [1.701, 5.03, 11.929], [0.193, 1.388, 12.749], [-4.743, 7.983, 12.567], [-1.098, 4.231, 12.868], [5.32, 7.954, 12.756], [2.33, 7.526, 13.8], [0.558, 9.98, 14.656], [-2.319, 8.33, 14.557], [1.791, 3.411, 14.414], [-3.452, 5.339, 14.792], [-6.306, 6.245, 14.673], [6.994, 6.372, 15.1], [4.178, 5.138, 14.994], [-1.846, 3.006, 15.21], [0.023, 6.002, 15.328], [-4.872, 8.4, 16.686], [4.095, 8.314, 16.231], [0.542, 1.728, 16.572], [1.195, 8.724, 17.288], [2.18, 5.707, 17.332], [-1.637, 9.757, 17.34], [-5.921, 5.131, 17.515], [-2.679, 4.223, 18.038], [-2.415, 6.85, 17.137], [4.527, 4.977, 18.024], [-0.006, 3.322, 19.123], [1.784, 0.956, 19.935], [-1.947, 0.872, 18.538], [-3.535, 7.339, 19.765], [-0.083, 6.738, 19.058], [3.38, 7.44, 19.334], [2.489, 4.44, 20.334], [-1.125, 4.752, 21.597], [5.914, 4.816, 20.742], [-8.306, 3.991, 19.92], [-5.045, 4.135, 20.764]]}}, {"contact_face": "(0001)", "contact_strains_percent": [-1.5, -3.4], "area_angstrom2": 107.2, "formula": "Al23Ga28Ho61Sb52", "electron_barrier_eV": 0.14, "hole_barrier_eV": 0.71, "interface_energy_J_per_m2": -2.01, "depth_of_the_deepest_atom_whose_bonding_differs_from_the_bulks_angstrom": 4.5, "k_mesh": [4, 2, 1], "largest_force_eV_per_angstrom": 0.065, "relaxation_settled": true, "thickest_mixed_layer_angstrom": 6.9, "contact_atoms": 61, "contact_atoms_over_3.6_angstrom_from_the_semiconductors": 17, "structure_from_the_learned_potential": {"lattice_angstrom": [[0.0, 6.152, 0.0], [-17.433, 0.0, 0.0], [4.572, -0.233, 44.303]], "species": ["Ga", "Ho", "Ho", "Ho", "Ho", "Ho", "Ho", "Ho", "Ho", "Ho", "Sb", "Ga", "Ho", "Sb", "Ho", "Sb", "Ho", "Ho", "Ga", "Ho", "Ho", "Al", "Ho", "Ho", "Sb", "Ga", "Sb", "Ho", "Ho", "Ho", "Sb", "Sb", "Al", "Sb", "Al", "Al", "Sb", "Sb", "Ga", "Ga", "Sb", "Sb", "Ga", "Ga", "Sb", "Al", "Sb", "Al", "Sb", "Al", "Sb", "Al", "Ga", "Sb", "Ga", "Sb", "Ga", "Sb", "Ga", "Sb", "Sb", "Al", "Sb", "Al", "Sb", "Al", "Sb", "Al", "Ga", "Sb", "Ga", "Sb", "Ga", "Sb", "Ga", "Sb", "Sb", "Al", "Sb", "Al", "Sb", "Al", "Sb", "Al", "Ga", "Sb", "Ga", "Sb", "Ga", "Sb", "Ga", "Sb", "Sb", "Sb", "Al", "Al", "Al", "Sb", "Sb", "Al", "Ga", "Ga", "Sb", "Ga", "Ga", "Sb", "Sb", "Sb", "Al", "Sb", "Sb", "Ho", "Ho", "Sb", "Sb", "Ga", "Ho", "Ho", "Ho", "Ga", "Al", "Al", "Ho", "Sb", "Ho", "Ho", "Ho", "Ho", "Ho", "Sb", "Ga", "Sb", "Sb", "Ga", "Ho", "Ho", "Ho", "Ho", "Ho", "Ho", "Ho", "Ho", "Ho", "Ho", "Ho", "Ho", "Ho", "Ho", "Ho", "Ho", "Ho", "Ho", "Ho", "Ho", "Ho", "Ho", "Ho", "Ho", "Ho", "Ho", "Ho", "Ho", "Ho", "Ho"], "cartesian_positions_angstrom": [[-13.424, 1.314, -17.365], [-10.37, 1.636, -17.184], [-16.563, 0.927, -17.0], [-1.147, 3.828, -17.015], [-4.741, 4.361, -16.86], [-8.278, 4.326, -16.823], [-6.501, 1.345, -16.671], [-11.79, 4.786, -16.727], [-15.093, 3.908, -16.614], [-2.805, 0.924, -16.026], [-0.091, 5.298, -14.584], [-9.997, 3.18, -14.616], [-9.084, 0.189, -14.451], [-4.817, 2.783, -14.231], [-12.971, 1.657, -14.282], [-13.402, 4.742, -14.167], [-0.029, 2.199, -14.014], [-5.544, 5.998, -13.646], [-2.76, 1.376, -12.826], [-7.654, 3.177, -12.816], [-2.501, 4.522, -12.6], [-10.544, 1.744, -12.355], [-15.581, 5.103, -12.159], [-11.151, 4.801, -12.118], [-15.356, 1.969, -11.834], [-8.032, 0.403, -11.712], [-5.435, 4.489, -10.916], [-0.878, 1.838, -10.567], [-4.5, 1.314, -10.257], [-12.725, 1.732, -10.154], [-0.455, 4.886, -9.945], [-9.072, 4.638, -9.895], [-7.445, 2.466, -9.876], [-13.251, 4.794, -9.824], [-15.544, 3.441, -9.491], [-3.177, 4.167, -9.446], [-10.767, 1.715, -7.774], [-2.271, 1.767, -7.765], [-4.05, 5.869, -7.713], [-8.727, 6.101, -7.657], [-15.251, 1.546, -7.631], [-6.43, 1.385, -7.632], [-0.125, 0.086, -7.576], [-12.882, 0.058, -7.514], [-13.075, 4.62, -5.448], [-15.254, 3.076, -5.448], [-8.716, 4.62, -5.448], [-10.896, 3.076, -5.448], [-4.358, 4.62, -5.448], [-6.537, 3.076, -5.448], [0.0, 4.62, -5.448], [-2.179, 3.076, -5.448], [-13.075, 0.0, -3.269], [-15.254, 1.532, -3.269], [-8.716, 0.0, -3.269], [-10.896, 1.532, -3.269], [-4.358, 0.0, -3.269], [-6.537, 1.532, -3.269], [0.0, 0.0, -3.269], [-2.179, 1.532, -3.269], [-13.075, 4.62, -1.09], [-15.254, 3.076, -1.09], [-8.716, 4.62, -1.09], [-10.896, 3.076, -1.09], [-4.358, 4.62, -1.09], [-6.537, 3.076, -1.09], [0.0, 4.62, -1.09], [-2.179, 3.076, -1.09], [-13.075, 0.0, 1.09], [-15.254, 1.532, 1.09], [-8.716, 0.0, 1.09], [-10.896, 1.532, 1.09], [-4.358, 0.0, 1.09], [-6.537, 1.532, 1.09], [0.0, 0.0, 1.09], [-2.179, 1.532, 1.09], [-13.075, 4.62, 3.269], [-15.254, 3.076, 3.269], [-8.716, 4.62, 3.269], [-10.896, 3.076, 3.269], [-4.358, 4.62, 3.269], [-6.537, 3.076, 3.269], [0.0, 4.62, 3.269], [-2.179, 3.076, 3.269], [-13.075, 0.0, 5.448], [-15.254, 1.532, 5.448], [-8.716, 0.0, 5.448], [-10.896, 1.532, 5.448], [-4.358, 0.0, 5.448], [-6.537, 1.532, 5.448], [0.0, 0.0, 5.448], [-2.179, 1.532, 5.448], [-17.354, 4.529, 7.503], [-4.456, 4.504, 7.502], [-2.176, 3.111, 7.605], [-15.163, 3.048, 7.633], [-6.649, 3.024, 7.641], [-13.034, 4.622, 7.68], [-8.755, 4.613, 7.683], [-10.894, 3.007, 7.741], [-4.652, 6.127, 9.511], [-17.17, 6.108, 9.552], [-2.206, 1.246, 9.59], [-13.111, 0.017, 9.858], [-8.646, 6.066, 9.916], [-15.211, 1.742, 9.95], [-6.624, 1.708, 9.963], [-10.851, 1.484, 10.106], [-2.25, 3.929, 10.224], [-4.232, 4.777, 11.812], [-0.228, 4.692, 11.816], [-4.182, 1.711, 11.989], [-0.263, 1.655, 12.058], [-13.762, 4.868, 12.128], [-8.074, 4.739, 12.328], [-10.985, 1.791, 12.792], [-13.96, 1.902, 12.924], [-8.06, 1.665, 12.918], [-10.973, 4.83, 13.147], [-15.827, 5.973, 13.424], [-5.862, 3.706, 13.61], [-16.462, 3.644, 14.174], [-2.245, 4.749, 14.265], [-2.304, 1.666, 14.402], [-13.946, 4.855, 15.469], [-11.058, 1.684, 15.505], [-8.157, 4.669, 15.509], [-5.112, 1.459, 15.499], [-17.005, 1.169, 15.715], [-14.038, 1.825, 16.206], [-11.05, 4.65, 16.201], [-8.064, 1.568, 16.195], [-4.899, 4.579, 16.168], [-17.38, 4.398, 16.432], [-2.147, 2.992, 17.843], [-15.95, 3.032, 18.644], [-12.42, 3.196, 18.629], [-10.5, 0.045, 18.64], [-6.957, 6.056, 18.625], [-9.093, 3.176, 18.651], [-3.567, 6.182, 18.582], [-14.13, 0.05, 18.782], [-5.578, 2.948, 18.698], [-0.21, 6.024, 18.904], [-5.319, 0.99, 21.591], [-3.558, 4.142, 21.336], [-8.827, 1.033, 21.51], [-7.155, 4.1, 21.534], [-12.329, 1.018, 21.614], [-10.631, 4.115, 21.605], [-15.808, 1.023, 21.735], [-14.13, 4.114, 21.638], [-1.885, 1.12, 21.604], [-0.151, 4.13, 21.715], [-5.342, 3.23, 24.326], [-3.625, 0.063, 24.575], [-8.783, 2.966, 24.527], [-7.171, 0.015, 24.382], [-12.278, 3.024, 24.501], [-10.485, -0.119, 24.523], [-15.874, 3.062, 24.552], [-14.101, -0.023, 24.726], [-1.949, 3.131, 24.556], [-0.134, 0.068, 24.699]]}, "structure_relaxed_in_r2scan": {"lattice_angstrom": [[0.0, 6.152, 0.0], [-17.433, 0.0, 0.0], [4.578, -0.142, 43.842]], "species": ["Ga", "Ho", "Ho", "Ho", "Ho", "Ho", "Ho", "Ho", "Ho", "Ho", "Sb", "Ga", "Ho", "Sb", "Ho", "Sb", "Ho", "Ho", "Ga", "Ho", "Ho", "Al", "Ho", "Ho", "Sb", "Ga", "Sb", "Ho", "Ho", "Ho", "Sb", "Sb", "Al", "Sb", "Al", "Al", "Sb", "Sb", "Ga", "Ga", "Sb", "Sb", "Ga", "Ga", "Sb", "Al", "Sb", "Al", "Sb", "Al", "Sb", "Al", "Ga", "Sb", "Ga", "Sb", "Ga", "Sb", "Ga", "Sb", "Sb", "Al", "Sb", "Al", "Sb", "Al", "Sb", "Al", "Ga", "Sb", "Ga", "Sb", "Ga", "Sb", "Ga", "Sb", "Sb", "Al", "Sb", "Al", "Sb", "Al", "Sb", "Al", "Ga", "Sb", "Ga", "Sb", "Ga", "Sb", "Ga", "Sb", "Sb", "Sb", "Al", "Al", "Al", "Sb", "Sb", "Al", "Ga", "Ga", "Sb", "Ga", "Ga", "Sb", "Sb", "Sb", "Al", "Sb", "Sb", "Ho", "Ho", "Sb", "Sb", "Ga", "Ho", "Ho", "Ho", "Ga", "Al", "Al", "Ho", "Sb", "Ho", "Ho", "Ho", "Ho", "Ho", "Sb", "Ga", "Sb", "Sb", "Ga", "Ho", "Ho", "Ho", "Ho", "Ho", "Ho", "Ho", "Ho", "Ho", "Ho", "Ho", "Ho", "Ho", "Ho", "Ho", "Ho", "Ho", "Ho", "Ho", "Ho", "Ho", "Ho", "Ho", "Ho", "Ho", "Ho", "Ho", "Ho", "Ho", "Ho"], "cartesian_positions_angstrom": [[-13.455, 1.29, -17.124], [-10.413, 1.64, -17.115], [-16.651, 0.958, -16.938], [-1.118, 3.831, -16.894], [-4.768, 4.398, -16.706], [-8.251, 4.293, -16.637], [-6.494, 1.324, -16.594], [-11.736, 4.754, -16.654], [-15.12, 3.886, -16.48], [-2.804, 1.013, -15.933], [-0.07, 5.309, -14.482], [-10.003, 3.228, -14.531], [-9.094, 0.294, -14.43], [-4.857, 2.774, -14.097], [-12.975, 1.694, -14.178], [-13.36, 4.766, -14.126], [-0.032, 2.202, -13.996], [-5.546, 6.007, -13.598], [-2.689, 1.436, -12.794], [-7.644, 3.249, -12.775], [-2.472, 4.559, -12.513], [-10.508, 1.801, -12.274], [-15.542, 5.081, -12.125], [-11.136, 4.858, -12.126], [-15.35, 1.957, -11.862], [-8.08, 0.462, -11.665], [-5.448, 4.622, -10.873], [-0.835, 1.841, -10.496], [-4.476, 1.45, -10.331], [-12.716, 1.748, -10.183], [-0.453, 4.884, -10.014], [-9.057, 4.695, -9.896], [-7.438, 2.503, -9.884], [-13.207, 4.805, -9.828], [-15.508, 3.424, -9.503], [-3.162, 4.166, -9.442], [-10.803, 1.697, -7.758], [-2.288, 1.765, -7.778], [-4.051, 5.849, -7.762], [-8.722, 6.133, -7.654], [-15.297, 1.537, -7.636], [-6.418, 1.408, -7.647], [-0.181, 0.037, -7.609], [-12.949, 0.062, -7.528], [-13.075, 4.62, -5.448], [-15.254, 3.076, -5.448], [-8.716, 4.62, -5.448], [-10.896, 3.076, -5.448], [-4.358, 4.62, -5.448], [-6.537, 3.076, -5.448], [0.0, 4.62, -5.448], [-2.179, 3.076, -5.448], [-13.075, 0.0, -3.269], [-15.254, 1.532, -3.269], [-8.716, 0.0, -3.269], [-10.896, 1.532, -3.269], [-4.358, 0.0, -3.269], [-6.537, 1.532, -3.269], [0.0, 0.0, -3.269], [-2.179, 1.532, -3.269], [-13.075, 4.62, -1.09], [-15.254, 3.076, -1.09], [-8.716, 4.62, -1.09], [-10.896, 3.076, -1.09], [-4.358, 4.62, -1.09], [-6.537, 3.076, -1.09], [0.0, 4.62, -1.09], [-2.179, 3.076, -1.09], [-13.075, 0.0, 1.09], [-15.254, 1.532, 1.09], [-8.716, 0.0, 1.09], [-10.896, 1.532, 1.09], [-4.358, 0.0, 1.09], [-6.537, 1.532, 1.09], [0.0, 0.0, 1.09], [-2.179, 1.532, 1.09], [-13.075, 4.62, 3.269], [-15.254, 3.076, 3.269], [-8.716, 4.62, 3.269], [-10.896, 3.076, 3.269], [-4.358, 4.62, 3.269], [-6.537, 3.076, 3.269], [0.0, 4.62, 3.269], [-2.179, 3.076, 3.269], [-13.075, 0.0, 5.448], [-15.254, 1.532, 5.448], [-8.716, 0.0, 5.448], [-10.896, 1.532, 5.448], [-4.358, 0.0, 5.448], [-6.537, 1.532, 5.448], [0.0, 0.0, 5.448], [-2.179, 1.532, 5.448], [-17.372, 4.535, 7.509], [-4.452, 4.516, 7.507], [-2.189, 3.092, 7.662], [-15.176, 3.049, 7.649], [-6.647, 3.024, 7.654], [-13.046, 4.637, 7.678], [-8.756, 4.626, 7.685], [-10.901, 3.014, 7.767], [-4.654, 6.097, 9.569], [-17.183, 6.093, 9.59], [-2.219, 1.243, 9.653], [-13.128, 0.013, 9.893], [-8.659, 6.078, 9.952], [-15.205, 1.748, 9.982], [-6.629, 1.722, 9.99], [-10.881, 1.498, 10.105], [-2.266, 4.027, 10.273], [-4.238, 4.779, 11.92], [-0.181, 4.652, 11.871], [-4.182, 1.696, 12.02], [-0.2, 1.606, 12.075], [-13.713, 4.856, 12.161], [-8.034, 4.821, 12.405], [-11.021, 1.821, 12.8], [-13.965, 1.902, 12.94], [-8.148, 1.738, 12.854], [-10.958, 4.834, 13.277], [-15.787, 5.936, 13.509], [-5.855, 3.595, 13.688], [-16.432, 3.559, 14.184], [-2.195, 4.734, 14.274], [-2.254, 1.645, 14.351], [-13.963, 4.808, 15.546], [-11.044, 1.697, 15.495], [-8.165, 4.702, 15.518], [-4.995, 1.431, 15.588], [-17.035, 1.146, 15.759], [-14.017, 1.764, 16.2], [-11.056, 4.61, 16.188], [-8.021, 1.589, 16.061], [-4.89, 4.554, 16.166], [-17.378, 4.354, 16.434], [-2.099, 2.97, 18.003], [-15.918, 2.993, 18.586], [-12.362, 3.158, 18.614], [-10.498, 0.016, 18.569], [-6.998, 6.067, 18.545], [-9.057, 3.138, 18.558], [-3.662, 6.204, 18.646], [-14.107, -0.009, 18.758], [-5.553, 2.919, 18.713], [-0.218, 6.002, 18.866], [-5.353, 1.016, 21.536], [-3.557, 4.148, 21.253], [-8.836, 1.106, 21.361], [-7.188, 4.181, 21.382], [-12.323, 1.022, 21.534], [-10.633, 4.166, 21.456], [-15.824, 1.03, 21.572], [-14.148, 4.121, 21.545], [-1.907, 1.144, 21.487], [-0.152, 4.107, 21.63], [-5.364, 3.336, 24.064], [-3.635, 0.09, 24.386], [-8.804, 2.97, 24.305], [-7.204, 0.055, 24.151], [-12.27, 3.056, 24.229], [-10.463, -0.089, 24.31], [-15.872, 2.98, 24.407], [-14.093, -0.039, 24.406], [-1.95, 3.149, 24.367], [-0.129, 0.058, 24.404]]}}, {"contact_face": "(10-10)", "contact_strains_percent": [4.5, -4.1], "area_angstrom2": 80.4, "formula": "Al18Ga22Ho35Sb41", "electron_barrier_eV": 0.42, "hole_barrier_eV": 0.43, "interface_energy_J_per_m2": -2.02, "k_mesh": [4, 4, 1], "largest_force_eV_per_angstrom": 0.107, "relaxation_settled": true, "thickest_mixed_layer_angstrom": 6.4, "contact_atoms": 35, "contact_atoms_over_3.6_angstrom_from_the_semiconductors": 4, "structure_from_the_learned_potential": {"lattice_angstrom": [[4.358, 6.152, 0.0], [-8.716, 6.152, 0.0], [-3.377, -2.478, 41.443]], "species": ["Ho", "Ho", "Ho", "Ho", "Sb", "Ho", "Ho", "Ho", "Sb", "Ga", "Sb", "Ga", "Sb", "Ho", "Ho", "Ga", "Ho", "Ho", "Ho", "Al", "Al", "Al", "Sb", "Sb", "Sb", "Sb", "Sb", "Sb", "Ga", "Ga", "Ga", "Sb", "Al", "Sb", "Al", "Sb", "Al", "Ga", "Sb", "Ga", "Sb", "Ga", "Sb", "Sb", "Al", "Sb", "Al", "Sb", "Al", "Ga", "Sb", "Ga", "Sb", "Ga", "Sb", "Sb", "Al", "Sb", "Al", "Sb", "Al", "Ga", "Sb", "Ga", "Sb", "Ga", "Sb", "Sb", "Sb", "Sb", "Al", "Al", "Al", "Ga", "Ga", "Ga", "Sb", "Sb", "Sb", "Sb", "Sb", "Sb", "Al", "Ho", "Ho", "Ho", "Sb", "Ho", "Ho", "Al", "Sb", "Sb", "Ga", "Ho", "Al", "Ho", "Ho", "Ho", "Ga", "Sb", "Ga", "Ga", "Ho", "Ho", "Ho", "Ho", "Ho", "Ho", "Ho", "Ho", "Ho", "Ho", "Ho", "Ho", "Ho", "Ho"], "cartesian_positions_angstrom": [[-4.989, 8.136, -16.724], [-1.042, 4.792, -16.076], [-3.028, 11.416, -16.232], [2.169, 7.701, -15.655], [0.63, 2.329, -16.808], [-4.233, 5.542, -14.776], [-1.637, 8.136, -15.191], [2.387, 4.456, -15.219], [0.29, 6.044, -13.695], [-6.418, 7.485, -14.14], [-2.474, 3.557, -13.318], [-8.733, 6.18, -13.614], [-2.071, 10.322, -13.218], [0.359, 3.022, -12.479], [-4.676, 9.188, -12.455], [-0.027, 8.411, -11.866], [-2.089, 6.259, -11.696], [2.328, 6.328, -11.463], [-6.706, 6.325, -11.153], [-2.121, 3.001, -10.178], [-2.175, 9.082, -10.146], [2.086, 3.078, -9.935], [-0.024, 4.838, -9.801], [-4.315, 4.735, -9.888], [-4.396, 10.747, -9.646], [-2.186, 1.638, -7.727], [-6.518, 7.689, -7.682], [-2.171, 7.776, -7.702], [-4.292, 6.146, -7.618], [-0.004, 6.257, -7.529], [-0.031, 0.09, -7.525], [-4.358, 4.62, -5.448], [-2.179, 9.228, -5.448], [-4.358, 10.772, -5.448], [2.179, 3.076, -5.448], [0.0, 4.62, -5.448], [-2.179, 3.076, -5.448], [-4.358, 6.152, -3.269], [-2.179, 7.684, -3.269], [4.358, 6.152, -3.269], [-6.537, 7.684, -3.269], [0.0, 6.152, -3.269], [2.179, 7.684, -3.269], [-4.358, 4.62, -1.09], [-2.179, 9.228, -1.09], [-4.358, 10.772, -1.09], [2.179, 3.076, -1.09], [0.0, 4.62, -1.09], [-2.179, 3.076, -1.09], [-4.358, 6.152, 1.09], [-2.179, 7.684, 1.09], [4.358, 6.152, 1.09], [-6.537, 7.684, 1.09], [0.0, 6.152, 1.09], [2.179, 7.684, 1.09], [-4.358, 4.62, 3.269], [-2.179, 9.228, 3.269], [-4.358, 10.772, 3.269], [2.179, 3.076, 3.269], [0.0, 4.62, 3.269], [-2.179, 3.076, 3.269], [-4.358, 6.152, 5.448], [-2.179, 7.684, 5.448], [4.358, 6.152, 5.448], [-6.537, 7.684, 5.448], [0.0, 6.152, 5.448], [2.179, 7.684, 5.448], [-4.386, 4.533, 7.548], [-4.387, 10.723, 7.55], [-0.002, 4.624, 7.626], [-2.22, 9.186, 7.645], [-6.575, 9.199, 7.643], [-2.168, 3.046, 7.71], [-8.631, 6.224, 9.569], [0.093, 6.158, 9.792], [-4.547, 6.079, 9.665], [-2.276, 7.509, 9.775], [-6.514, 7.834, 9.902], [-2.087, 1.626, 10.005], [-4.581, 4.281, 11.633], [-0.208, 4.93, 12.106], [-4.368, 10.944, 11.836], [-2.498, 9.049, 11.93], [0.303, 1.704, 12.383], [0.719, 7.83, 12.867], [-2.896, 5.778, 13.529], [-5.429, 7.924, 13.786], [-6.499, 5.14, 14.06], [2.222, 4.609, 13.922], [4.071, 6.082, 15.714], [-1.793, 8.289, 14.66], [-1.32, 3.155, 14.636], [1.494, 6.944, 15.708], [-7.217, 8.237, 16.211], [-3.92, 6.236, 17.0], [-4.074, 9.244, 16.682], [-4.003, 3.294, 16.56], [-0.933, 5.532, 16.614], [2.243, 4.892, 17.008], [-6.476, 5.24, 17.153], [-1.222, 2.22, 17.344], [-5.696, 7.422, 18.76], [-1.091, 10.26, 19.858], [0.899, 6.997, 18.999], [-3.031, 7.016, 19.821], [-1.864, 3.766, 19.661], [-8.677, 6.309, 18.99], [-7.279, 9.764, 19.364], [-0.527, 7.253, 22.127], [-4.603, 9.966, 21.614], [-2.981, 4.234, 22.662], [-6.535, 7.116, 21.779], [-3.561, 7.331, 23.652], [0.494, 4.016, 22.576], [-6.103, 4.107, 23.254], [-1.382, 1.088, 22.08]]}, "structure_relaxed_in_r2scan": {"lattice_angstrom": [[4.358, 6.152, 0.0], [-8.716, 6.152, 0.0], [-3.199, -2.254, 41.261]], "species": ["Ho", "Ho", "Ho", "Ho", "Sb", "Ho", "Ho", "Ho", "Sb", "Ga", "Sb", "Ga", "Sb", "Ho", "Ho", "Ga", "Ho", "Ho", "Ho", "Al", "Al", "Al", "Sb", "Sb", "Sb", "Sb", "Sb", "Sb", "Ga", "Ga", "Ga", "Sb", "Al", "Sb", "Al", "Sb", "Al", "Ga", "Sb", "Ga", "Sb", "Ga", "Sb", "Sb", "Al", "Sb", "Al", "Sb", "Al", "Ga", "Sb", "Ga", "Sb", "Ga", "Sb", "Sb", "Al", "Sb", "Al", "Sb", "Al", "Ga", "Sb", "Ga", "Sb", "Ga", "Sb", "Sb", "Sb", "Sb", "Al", "Al", "Al", "Ga", "Ga", "Ga", "Sb", "Sb", "Sb", "Sb", "Sb", "Sb", "Al", "Ho", "Ho", "Ho", "Sb", "Ho", "Ho", "Al", "Sb", "Sb", "Ga", "Ho", "Al", "Ho", "Ho", "Ho", "Ga", "Sb", "Ga", "Ga", "Ho", "Ho", "Ho", "Ho", "Ho", "Ho", "Ho", "Ho", "Ho", "Ho", "Ho", "Ho", "Ho", "Ho"], "cartesian_positions_angstrom": [[-4.956, 8.212, -16.621], [-0.977, 4.74, -16.104], [-3.065, 11.395, -16.01], [2.177, 7.7, -15.609], [0.669, 2.258, -16.98], [-4.243, 5.53, -14.771], [-1.72, 7.944, -15.266], [2.375, 4.425, -15.172], [0.29, 6.004, -13.72], [-6.388, 7.51, -14.097], [-2.371, 3.591, -13.38], [-8.88, 6.238, -13.583], [-1.932, 10.039, -13.225], [0.386, 2.996, -12.458], [-4.65, 9.201, -12.468], [0.034, 8.397, -11.964], [-2.07, 6.222, -11.704], [2.257, 6.328, -11.418], [-6.718, 6.222, -11.353], [-2.09, 2.981, -10.173], [-2.203, 9.016, -10.171], [2.11, 2.992, -9.92], [0.007, 4.791, -9.784], [-4.317, 4.744, -9.912], [-4.407, 10.756, -9.7], [-2.192, 1.645, -7.718], [-6.522, 7.678, -7.647], [-2.179, 7.774, -7.69], [-4.299, 6.136, -7.632], [-0.004, 6.255, -7.537], [-0.042, 0.075, -7.551], [-4.358, 4.62, -5.448], [-2.179, 9.228, -5.448], [-4.358, 10.772, -5.448], [2.179, 3.076, -5.448], [0.0, 4.62, -5.448], [-2.179, 3.076, -5.448], [-4.358, 6.152, -3.269], [-2.179, 7.684, -3.269], [4.358, 6.152, -3.269], [-6.537, 7.684, -3.269], [0.0, 6.152, -3.269], [2.179, 7.684, -3.269], [-4.358, 4.62, -1.09], [-2.179, 9.228, -1.09], [-4.358, 10.772, -1.09], [2.179, 3.076, -1.09], [0.0, 4.62, -1.09], [-2.179, 3.076, -1.09], [-4.358, 6.152, 1.09], [-2.179, 7.684, 1.09], [4.358, 6.152, 1.09], [-6.537, 7.684, 1.09], [0.0, 6.152, 1.09], [2.179, 7.684, 1.09], [-4.358, 4.62, 3.269], [-2.179, 9.228, 3.269], [-4.358, 10.772, 3.269], [2.179, 3.076, 3.269], [0.0, 4.62, 3.269], [-2.179, 3.076, 3.269], [-4.358, 6.152, 5.448], [-2.179, 7.684, 5.448], [4.358, 6.152, 5.448], [-6.537, 7.684, 5.448], [0.0, 6.152, 5.448], [2.179, 7.684, 5.448], [-4.368, 4.553, 7.554], [-4.364, 10.725, 7.538], [0.017, 4.646, 7.637], [-2.196, 9.193, 7.631], [-6.557, 9.216, 7.616], [-2.148, 3.064, 7.687], [-8.62, 6.213, 9.552], [0.121, 6.171, 9.82], [-4.502, 6.1, 9.664], [-2.236, 7.529, 9.744], [-6.501, 7.825, 9.846], [-2.059, 1.641, 9.976], [-4.511, 4.371, 11.674], [-0.104, 4.957, 12.175], [-4.356, 10.977, 11.84], [-2.401, 9.115, 11.842], [0.332, 1.775, 12.238], [0.774, 7.855, 12.812], [-2.829, 5.629, 13.712], [-5.649, 7.854, 13.875], [-6.551, 5.047, 14.05], [2.318, 4.6, 13.99], [4.233, 5.493, 15.924], [-1.725, 8.228, 14.512], [-1.42, 2.993, 14.591], [1.905, 6.879, 16.121], [-7.666, 8.109, 16.188], [-3.673, 5.925, 17.623], [-4.112, 8.739, 16.487], [-3.958, 3.164, 16.547], [-0.726, 5.368, 16.565], [2.228, 4.52, 17.1], [-6.439, 4.96, 17.148], [-1.351, 2.404, 17.9], [-5.848, 7.32, 18.681], [-0.947, 10.46, 19.907], [0.839, 6.936, 19.092], [-3.304, 7.581, 20.13], [-1.909, 4.478, 19.732], [-8.725, 6.077, 18.957], [-7.576, 9.506, 19.41], [-0.511, 7.252, 22.147], [-4.94, 10.349, 21.902], [-3.015, 4.561, 22.671], [-6.521, 7.206, 21.812], [-3.607, 7.567, 23.577], [0.364, 3.954, 22.796], [-6.136, 4.141, 23.172], [-1.39, 1.516, 21.791]]}}], "notes_on_the_results": {"notes": ["in cell 1 none of the contact's atoms is clear of the semiconductor's, so the Fermi level is the reacted layer's, which needn't be a metal", "a thin film of so reactive a metal may not keep the strain whose energy is taken out of the interface energy, and that strain energy is worth about 0.07 J/m², or 3% of the interface energy", "at electron barriers under 0.15 eV the Fermi level is inside r²SCAN's own conduction band, whose electrons may hold the barrier up", "in all of its cells the two crystals have mixed, so the interface isn't abrupt: the barrier there is that of the mixed layer found, and not of the contact's own crystal and face, and the interface energy includes the heat of that reaction, as far as this thin cell and short search let it go", "the search could add or remove atoms at the chemical potentials given, as if from a reservoir, and the interface energy includes what that gained; had the two crystals been their only source, with pure elements left over or the alloy's proportions shifted, the same cells would give −2.07 J/m², or less if those elements reacted in turn", "in cells 1 and 3 the thin contact has sheared, changed its structure or lost its order, as most atoms in its middle have left its crystal's sites, and the interface energy includes what that gained", "the builds before hold a lanthanide's 4f shell in the core by pslibrary's PAW files with an added f projector; that projector was set by agreement with VASP, so a repeat in VASP isn't wholly independent"]}, "run_times": ["structure search with the learned potential PET-MAD, 3 runs (116 to 164 atoms): 533 to 782 s each on 16 vCPUs (AMD EPYC).", "r²SCAN relaxation in our DFT code, 2 runs (116 to 145 atoms): 182 to 635 s each on 16 vCPUs (AMD EPYC, Intel Xeon).", "r²SCAN single point in our DFT code (145 atoms): 643 s on 60 vCPUs (Intel Xeon).", "r²SCAN relaxation in our DFT code (164 atoms): 317 s on 60 vCPUs (Intel Xeon).", "r²SCAN single point in our DFT code (164 atoms): 220 s on 60 vCPUs (Intel Xeon).", "r²SCAN single point in our DFT code (116 atoms): 377 s on 16 vCPUs (Intel Xeon).", "r²SCAN relaxation of the bulk contact, strained and unstrained, in our DFT code, 3 runs (2 atoms): 44 to 77 s each on 4 vCPUs (Intel Xeon)."]}